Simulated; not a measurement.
{"series": "The ions of WOₙ(OH), in the gas", "what_changes": "the number of O ligands, n", "about": "These values are gathered from the members' own records, and the series may have further members that aren't given here. A pair of members is compared in the methods that have both. The methods disagree on it if two put it in opposite orders, each by more than any stated margin, and it's otherwise too close to tell if one is within that margin. Signs are counted likewise. A percentage is null where the mean size is within the margin. Agreement between methods doesn't show that they're right.", "quantities": [{"quantity": "the vertical ionisation energy, in eV", "methods_and_checks": ["Single points in PySCF, in a triple-zeta basis with diffuse functions (quadruple zeta for CCSD(T)), on ωB97X-D3(BJ) structures, with a shared spin–orbit shift and, unless the value is vertical, zero-point energy. A member may never have been made. The check that follows covers only the members that are marked as within it. On 24 measured vertical ionisation energies of transition metals' compounds (d⁰ and d¹⁰ halides and oxides, metallocenes and two carbonyls), ωB97M-V is off by a mean of 0.22 eV (2.3%), which passes the limit of 5% that was set beforehand, as do its trends."], "members": [{"member": "W(OH)", "note": "The methods disagree on the spin of W(OH): the sextet is lower in PBE0-D3(BJ) and r²SCAN-D4, by up to 0.45 eV. The relaxed W(OH) is taken as the quartet in every method.", "ωB97M-V": 7.56, "PBE0-D3(BJ)": 7.21, "r²SCAN-D4": 7.08, "B2GP-PLYP-D3(BJ)": 7.4, "CCSD(T)": 7.47}, {"member": "WO(OH)", "ωB97M-V": 8.76, "PBE0-D3(BJ)": 8.84, "r²SCAN-D4": 8.77, "B2GP-PLYP-D3(BJ)": 8.66, "CCSD(T)": 8.73}, {"member": "WO2(OH)", "ωB97M-V": 9.79, "PBE0-D3(BJ)": 9.78, "r²SCAN-D4": 9.71, "B2GP-PLYP-D3(BJ)": 9.5, "CCSD(T)": 9.6}], "agreement": {"margin": 0.05, "all methods": {"on_each_member's_sign": {"agree": 3, "disagree": 0}, "on_each_pair's_order": {"agree": 3, "disagree": 0}}, "PBE0-D3(BJ) against ωB97M-V": {"on_each_member's_sign": {"agree": 3, "disagree": 0}, "on_each_pair's_order": {"agree": 3, "disagree": 0}, "mean_difference": -0.0933, "mean_absolute_difference_as_percent_of_the_mean_size": 1.7, "mean_absolute_difference_in_changes_between_members_as_percent_of_their_mean_size": 19.3}, "r²SCAN-D4 against ωB97M-V": {"on_each_member's_sign": {"agree": 3, "disagree": 0}, "on_each_pair's_order": {"agree": 3, "disagree": 0}, "mean_difference": -0.183, "mean_absolute_difference_as_percent_of_the_mean_size": 2.2, "mean_absolute_difference_in_changes_between_members_as_percent_of_their_mean_size": 22.0}, "B2GP-PLYP-D3(BJ) against ωB97M-V": {"on_each_member's_sign": {"agree": 3, "disagree": 0}, "on_each_pair's_order": {"agree": 3, "disagree": 0}, "mean_difference": -0.183, "mean_absolute_difference_as_percent_of_the_mean_size": 2.1, "mean_absolute_difference_in_changes_between_members_as_percent_of_their_mean_size": 8.5}, "CCSD(T) against ωB97M-V": {"on_each_member's_sign": {"agree": 3, "disagree": 0}, "on_each_pair's_order": {"agree": 3, "disagree": 0}, "mean_difference": -0.103, "mean_absolute_difference_as_percent_of_the_mean_size": 1.2, "mean_absolute_difference_in_changes_between_members_as_percent_of_their_mean_size": 7.2}}}, {"quantity": "the adiabatic ionisation energy, in eV", "methods_and_checks": ["Single points in PySCF, in a triple-zeta basis with diffuse functions (quadruple zeta for CCSD(T)), on ωB97X-D3(BJ) structures, with a shared spin–orbit shift and, unless the value is vertical, zero-point energy. A member may never have been made. Each ion has the lowest form that any start reached. Other isomers weren't searched for, and may lie lower. The check that follows covers only the members that are marked as within it. On 23 measured adiabatic ionisation energies of transition metals' compounds (small oxides, carbonyls, Cp compounds and three monofluorides), ωB97M-V is off by a mean of 0.22 eV (2.9%), which passes the limit of 5% that was set beforehand, as do its trends."], "members": [{"member": "W(OH)", "note": "The methods disagree on the spin of W(OH): the sextet is lower in PBE0-D3(BJ) and r²SCAN-D4, by up to 0.45 eV. The relaxed W(OH) is taken as the quartet in every method.", "ωB97M-V": 7.5, "PBE0-D3(BJ)": 7.15, "r²SCAN-D4": 7.03, "B2GP-PLYP-D3(BJ)": 7.35, "CCSD(T)": 7.43}, {"member": "WO(OH)", "ωB97M-V": 8.08, "PBE0-D3(BJ)": 8.1, "r²SCAN-D4": 8.01, "B2GP-PLYP-D3(BJ)": 7.95, "CCSD(T)": 8.1}, {"member": "WO2(OH)", "ωB97M-V": 9.21, "PBE0-D3(BJ)": 9.11, "r²SCAN-D4": 9.05, "B2GP-PLYP-D3(BJ)": 8.91, "CCSD(T)": 9.06}], "agreement": {"margin": 0.05, "all methods": {"on_each_member's_sign": {"agree": 3, "disagree": 0}, "on_each_pair's_order": {"agree": 3, "disagree": 0}}, "PBE0-D3(BJ) against ωB97M-V": {"on_each_member's_sign": {"agree": 3, "disagree": 0}, "on_each_pair's_order": {"agree": 3, "disagree": 0}, "mean_difference": -0.143, "mean_absolute_difference_as_percent_of_the_mean_size": 1.9, "mean_absolute_difference_in_changes_between_members_as_percent_of_their_mean_size": 21.6}, "r²SCAN-D4 against ωB97M-V": {"on_each_member's_sign": {"agree": 3, "disagree": 0}, "on_each_pair's_order": {"agree": 3, "disagree": 0}, "mean_difference": -0.233, "mean_absolute_difference_as_percent_of_the_mean_size": 2.8, "mean_absolute_difference_in_changes_between_members_as_percent_of_their_mean_size": 23.4}, "B2GP-PLYP-D3(BJ) against ωB97M-V": {"on_each_member's_sign": {"agree": 3, "disagree": 0}, "on_each_pair's_order": {"agree": 3, "disagree": 0}, "mean_difference": -0.193, "mean_absolute_difference_as_percent_of_the_mean_size": 2.3, "mean_absolute_difference_in_changes_between_members_as_percent_of_their_mean_size": 9.9}, "CCSD(T) against ωB97M-V": {"on_each_member's_sign": {"agree": 3, "disagree": 0}, "on_each_pair's_order": {"agree": 3, "disagree": 0}, "mean_difference": -0.0667, "mean_absolute_difference_as_percent_of_the_mean_size": 1.0, "mean_absolute_difference_in_changes_between_members_as_percent_of_their_mean_size": 9.9}}}, {"quantity": "the adiabatic electron affinity, in eV", "methods_and_checks": ["Single points in PySCF, in a triple-zeta basis with diffuse functions (quadruple zeta for CCSD(T)), on ωB97X-D3(BJ) structures, with a shared spin–orbit shift and, unless the value is vertical, zero-point energy. A member may never have been made. Each ion has the lowest form that any start reached. Other isomers weren't searched for, and may lie lower. The check that follows covers only the members that are marked as within it. On 36 measured adiabatic electron affinities of transition metals' compounds (mostly oxides and carbonyls, with only two halides), ωB97M-V is off by a mean of 0.20 eV (9.8%), which passes the limit of 12% that was set beforehand, as do its trends."], "members": [{"member": "W(OH)", "note": "The methods disagree on the spin of W(OH): the sextet is lower in PBE0-D3(BJ) and r²SCAN-D4, by up to 0.45 eV. The relaxed W(OH) is taken as the quartet in every method. In PBE0-D3(BJ) and r²SCAN-D4 the adiabatic affinity is above the vertical detachment energy, by up to 0.41 eV in electronic energy, which a method's own lowest structures and states couldn't give. These are single points on ωB97X-D3(BJ)'s, so at least one of the two values is poor there.", "ωB97M-V": 0.83, "PBE0-D3(BJ)": 0.93, "r²SCAN-D4": 1.01, "B2GP-PLYP-D3(BJ)": 0.79, "CCSD(T)": 0.91}, {"member": "WO(OH)", "note": "The methods disagree on the spin of WO(OH)⁻: the singlet is lower in r²SCAN-D4, by up to 0.05 eV. The relaxed WO(OH)⁻ is taken as the triplet in every method.", "ωB97M-V": 1.54, "PBE0-D3(BJ)": 1.25, "r²SCAN-D4": 1.11, "B2GP-PLYP-D3(BJ)": 1.43, "CCSD(T)": 1.48}, {"member": "WO2(OH)", "ωB97M-V": 2.21, "PBE0-D3(BJ)": 2.04, "r²SCAN-D4": 1.95, "B2GP-PLYP-D3(BJ)": 2.11, "CCSD(T)": 2.22}], "agreement": {"margin": 0.05, "all methods": {"on_each_member's_sign": {"agree": 3, "disagree": 0}, "on_each_pair's_order": {"agree": 3, "disagree": 0}}, "PBE0-D3(BJ) against ωB97M-V": {"on_each_member's_sign": {"agree": 3, "disagree": 0}, "on_each_pair's_order": {"agree": 3, "disagree": 0}, "mean_difference": -0.12, "mean_absolute_difference_as_percent_of_the_mean_size": 12.2, "mean_absolute_difference_in_changes_between_members_as_percent_of_their_mean_size": 28.3}, "r²SCAN-D4 against ωB97M-V": {"on_each_member's_sign": {"agree": 3, "disagree": 0}, "on_each_pair's_order": {"agree": 3, "disagree": 0}, "mean_difference": -0.17, "mean_absolute_difference_as_percent_of_the_mean_size": 19.0, "mean_absolute_difference_in_changes_between_members_as_percent_of_their_mean_size": 44.2}, "B2GP-PLYP-D3(BJ) against ωB97M-V": {"on_each_member's_sign": {"agree": 3, "disagree": 0}, "on_each_pair's_order": {"agree": 3, "disagree": 0}, "mean_difference": -0.0833, "mean_absolute_difference_as_percent_of_the_mean_size": 5.5, "mean_absolute_difference_in_changes_between_members_as_percent_of_their_mean_size": 5.1}, "CCSD(T) against ωB97M-V": {"on_each_member's_sign": {"agree": 3, "disagree": 0}, "on_each_pair's_order": {"agree": 3, "disagree": 0}, "mean_difference": 0.01, "mean_absolute_difference_as_percent_of_the_mean_size": 3.3, "mean_absolute_difference_in_changes_between_members_as_percent_of_their_mean_size": 10.1}}}, {"quantity": "the peak of the total cross section for ionisation by electrons, in Å²", "methods_and_checks": ["The binary-encounter-Bethe (BEB) model, on PySCF's Hartree–Fock orbitals with its threshold moved to DFT's ionisation energy, or on G₀W₀'s levels from ωB97X-D3(BJ). Both have core potentials beyond Ne. On 1 measured peak cross section of a transition metal's compound, BEB on Hartree–Fock's levels is off by 0.30 Å² (2.0%), but that is too few to judge."], "members": [{"member": "W(OH)", "note": "The methods disagree on the spin of W(OH): the sextet is lower in PBE0-D3(BJ) and r²SCAN-D4, by up to 0.45 eV. The relaxed W(OH) is taken as the quartet in every method.", "BEB on Hartree–Fock's levels": 7.36, "BEB on G₀W₀'s levels": 9.19}, {"member": "WO(OH)", "BEB on Hartree–Fock's levels": 7.73, "BEB on G₀W₀'s levels": 9.18}, {"member": "WO2(OH)", "BEB on Hartree–Fock's levels": 8.13, "BEB on G₀W₀'s levels": 9.72}], "agreement": {"BEB on G₀W₀'s levels against BEB on Hartree–Fock's levels": {"on_each_member's_sign": {"agree": 3, "disagree": 0}, "on_each_pair's_order": {"agree": 2, "disagree": 1}, "mean_difference": 1.62, "mean_absolute_difference_as_percent_of_the_mean_size": 21.0, "mean_absolute_difference_in_changes_between_members_as_percent_of_their_mean_size": 49.4}}}, {"quantity": "the mean static electronic polarisability, in Å³", "methods_and_checks": ["ωB97M-V without its VV10 term, in PySCF, with all electrons in x2c-TZVPPall and diffuse functions. The polarisability is the electronic part alone, from the dipole in small static fields. The check that follows covers only the members that are marked as within it. On 16 measured polarisabilities (of hydrides, halides, three metallocenes and OsO4), ωB97M-V is off by a mean of 0.31 Å³ (3.6%), which passes the limit of 6% that was set beforehand, as do its trends."], "members": [{"member": "W(OH)", "note": "The methods disagree on the spin of W(OH): the sextet is lower in PBE0-D3(BJ) and r²SCAN-D4, by up to 0.45 eV. The relaxed W(OH) is taken as the quartet in every method.", "ωB97M-V": 11.0}, {"member": "WO(OH)", "ωB97M-V": 7.64}, {"member": "WO2(OH)", "ωB97M-V": 7.19}]}]}